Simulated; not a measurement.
{"formula": "Ba2Co(PO4)2", "space_group": "P2_1/c", "property": "band gap and magnetic moments under pressure", "method": {"name": "r²SCAN+U (U = 2.3 eV on Co), from cells of slightly less and more volume with the shape and atoms relaxed, at 0 K", "program": "dft", "known_error": "In our tests of r²SCAN on nine mostly stiff crystals without moments, the gap's dE/d ln V was on average 1.0 eV from the measured one and its dE/dP 7 meV per GPa, though a soft crystal's error per GPa can be many times that, and those tests say nothing of a magnet's slopes."}, "notes": ["The remaining notes are on the crystal's structure and ground state.", "In our tests on oxides, the gap in r²SCAN with a U missed measured ones by 0.5 eV on average, and was about as often too wide as too narrow.", "r²SCAN+U can choose the wrong magnetic order, or give one to a crystal that really has none."], "caution": "Some of these results are doubtful; see the notes after them.", "structure": {"cell": {"a": 5.304, "b": 8.902, "c": 16.972, "beta": 107.28}, "sites": [["Ba", "4e", 0.0254, 0.1559, 0.2697], ["Ba", "4e", 0.1877, 0.7024, 0.9808], ["Co", "4e", 0.4062, 0.0139, 0.1354], ["P", "4e", 0.1861, 0.0918, 0.9229], ["P", "4e", 0.4187, 0.1106, 0.666], ["O", "4e", 0.1028, 0.6373, 0.6242], ["O", "4e", 0.2229, 0.0963, 0.0151], ["O", "4e", 0.2405, 0.5643, 0.391], ["O", "4e", 0.2452, 0.0307, 0.5879], ["O", "4e", 0.2896, 0.6133, 0.8332], ["O", "4e", 0.3122, 0.2275, 0.1688], ["O", "4e", 0.375, 0.202, 0.8987], ["O", "4e", 0.3913, 0.0266, 0.743]], "relaxed_in": "r²SCAN+U (U = 2.3 eV on Co)", "starting_structure": "a measured one from the Crystallography Open Database"}, "values": {"gap_slope_with_pressure_meV_per_GPa": -3.0, "gap_slope_with_log_volume_eV": 0.23, "least_direct_gap_slope_with_log_volume_eV": 0.23, "log_moment_slope_with_log_volume": 0.0, "hydrostatic_bulk_modulus_GPa": 76.3}, "ground_state": {"method": "r²SCAN+U", "program": "dft", "energy_above_hull_meV_per_atom": 11, "band_gap_eV": 3.77, "magnetic_order": "antiferromagnetic"}, "notes_on_the_results": {"notes": ["With 2% less and more volume (steps of 0.02 in ln V), and the shape and atoms relaxed, in the same magnetic order, the pressure changes by +1.60 and −1.45 GPa, which is a bulk modulus of 76.3 GPa. Each 1% of volume changes a by 0.47%, b by 0.31% and c by 0.27%, and the angles too.", "The r²SCAN+U gap changes by −6 meV when squeezed and by +3 meV when stretched, so dE/d ln V is 0.23 eV and dE/dP is −3.0 meV per GPa. The two sides differ, so that slope is rough.", "The gap stays direct, so the least direct gap has nearly the same slope.", "The integral of the spin density's size, which is 0.23 μB per atom, changes by 0.00% when squeezed and by −0.01% when stretched, so d ln m/d ln V is 0.00.", "Its elastic constants didn't settle whether the structure is mechanically stable, and these results are for it with its symmetry kept.", "A slope of under 1 eV in the volume is within the method's error, so even its sign is unsure."]}, "run_times": {"this_property": ["r²SCAN+U relaxation in a fixed cell, 7 runs (104 atoms, 36 k-points, spin-polarised): from 3.7 min (3 steps) to 8.9 min (6 steps) on 16 vCPUs (AMD EPYC), summing to 46 min.", "r²SCAN+U single point with band energies, 3 runs (104 atoms, 36 k-points, bands at 26 k-points, spin-polarised): 3.4 to 4.2 min each on 16 vCPUs (AMD EPYC), summing to 11 min.", "Together these used 15 vCPU-hours."]}}